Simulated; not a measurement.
{"formula": "Y4PdIn12", "space_group": "Im-3m", "property": "plasma frequency and Fermi velocity", "method": {"name": "r²SCAN", "program": "The DFT code and BoltzTraP2 26.3.1", "known_error": "In our tests on 28 metals, its plasma frequencies missed the measured ones by 13% in the median and were mostly too high, most of all in the magnets Fe and FeSn, at 1.7 and 2.6 times the measured."}, "notes": ["BoltzTraP2 interpolated the bands from 2600 irreducible k-points. The sums over the Fermi surface are at 300 K, without spin–orbit coupling. The plasma frequency is Drude's, unscreened. All electrons are taken to have one mean free path λ, which isn't calculated. Correlations that make electrons heavier are left out."], "structure": {"cell": {"a": 9.357}, "sites": [["Y", "8c", 0.25, 0.25, 0.25], ["Pd", "2a", 0, 0, 0], ["In", "12d", 0.25, 0, 0.5], ["In", "12e", 0.2844, 0, 0]], "relaxed_in": "r²SCAN", "starting_structure": "a calculated one from the Alexandria database"}, "values": {"plasma_frequency_eV": 3.07, "rms_fermi_velocity_1e5_m_per_s": 5.97, "resistivity_times_mean_free_path_1e-16_ohm_m2": 34.0}, "ground_state": {"method": "r²SCAN", "program": "dft", "energy_above_hull_meV_per_atom": 34, "magnetic_order": "none"}, "notes_on_the_results": {"notes": ["On their own k-mesh, these sums have 0.24 states per eV and atom at the Fermi level."]}, "run_times": {"this_property": ["r²SCAN single point with band energies (17 atoms, 5×5×5 k-mesh, bands at 16 k-points): 28 s on 4 vCPUs (Intel Xeon).", "r²SCAN single point with band energies, 13 runs (17 atoms, 5×5×5 k-mesh): from 12 s (bands at 29 k-points) to 2.5 min (bands at 1,300 k-points) on 16 vCPUs, summing to 11 min.", "BoltzTraP2, band interpolation and Boltzmann transport, 7 runs (17 atoms, 6 bands): from 3 s (16 irreducible k-points) to 2.2 min (2,600 irreducible k-points) on 4 vCPUs (Intel Xeon), summing to 3.1 min.", "Together these used 3.2 vCPU-hours."]}}